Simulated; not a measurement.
{"formula": "SrAg2Sn2", "space_group": "I4/mmm", "property": "surface energy and work function", "of": {"face": "(1 0 3)", "termination": "Ag, with Sn at 0.34 Å beneath it as cut"}, "method": {"name": "r²SCAN on a slab", "program": "dft", "known_error": "In our r²SCAN tests, work functions were 0.2 eV too low on average and up to 0.7 (37 faces of 16 crystals), and five elements' mean surface energies within 21% of measurement; compounds' are untested."}, "notes": ["The surface stress is rough: in our test on one face of a metal, it went from 0.8 to 1.9 N/m with the mesh and the thickness.", "The slab is bare and stoichiometric. A learned potential (PET-OMat) chose its cut and starting positions, from which r²SCAN relaxed it, with its middle held. A reconstruction may have been missed, and no other thickness was tried.", "The values leave out spin–orbit coupling."], "structure": {"cell": {"a": 4.697, "c": 11.631}, "sites": [["Sr", "2a", 0, 0, 0], ["Ag", "4d", 0, 0.5, 0.25], ["Sn", "4e", 0, 0, 0.3787]], "relaxed_in": "r²SCAN", "starting_structure": "a measured one from the Crystallography Open Database", "slab": {"atoms": 25, "thickness_A": 14.9, "surface_cell": {"a": 4.7, "b": 9.43, "gamma": 104.4}}}, "values": {"surface_energy_J_per_m2": 0.6, "work_function_eV": 3.84, "tensile_surface_stress_averaged_over_directions_N_per_m": -0.3, "outer_atoms_move_out_from_slab_middle_A": {"Ag": -0.56}}, "ground_state": {"method": "r²SCAN", "program": "dft", "energy_above_hull_meV_per_atom": 0, "magnetic_order": "none"}, "notes_on_the_results": {"notes": ["The cut breaks 14.0 Sr–Ag (3.74 Å), 9.3 Sr–Sn (3.61 Å), 4.7 Ag–Ag (3.32 Å), 4.7 Ag–Sn (2.78 Å) and 2.3 Sn–Sn (2.82 Å) bonds per nm², for the two new faces together."]}, "run_times": {"this_property": ["The learned potential PET-OMat, first guess at the structure, which DFT may not use (5 atoms): 10 s on 4 vCPUs (AMD EPYC).", "The learned potential PET-OMat, screening and relaxations of candidate slabs, 3 runs (at most 112 atoms): from 56 s (1 face) to 3.6 min (13 faces) on 16 vCPUs, summing to 5.5 min.", "r²SCAN relaxation in a fixed cell, 6 runs (cell with vacuum): from 43 s (30 atoms, 36 k-points, 5 steps) to 82 s (40 atoms, 24 k-points, 7 steps) on 16 vCPUs (AMD EPYC), summing to 6.5 min.", "r²SCAN single point, 10 runs: from 23 s (10 atoms, 972 k-points) to 98 s (20 atoms, 144 k-points, cell with vacuum) on 16 vCPUs (AMD EPYC), summing to 9.2 min.", "r²SCAN single point, 2 runs (5 atoms): 61 s (2,160 k-points) and 87 s (1,584 k-points) on 4 vCPUs (AMD EPYC).", "Together these used 5.8 vCPU-hours.", "These runs were for 6 cuts of its faces together."]}}